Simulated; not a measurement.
{"formula": "CeSe2Cl2", "space_group": "C2/m", "property": "Bader charges", "method": {"name": "r²SCAN+rVV10, with Bader's analysis of the density", "program": "our DFT code", "known_error": "In our tests on over 100 crystals, our DFT code's and VASP's mean charges of an element differed by 0.01 e in the median, and by about 0.3 e at most, in perchlorates, where our DFT code's match a calculation with all the electrons."}, "notes": ["A Bader charge is not an oxidation state: in a salt it's usually smaller, and in an alloy it also counts how the atoms share the space.", "Our own script averages the atoms' charges, and gives any maximum of the density on a bond between two like atoms of a non-metal or metalloid to those atoms."], "caution": "The crystal's structure or ground state is in some doubt; see the notes after the results.", "structure": {"cell": {"a": 6.86, "b": 13.183, "c": 6.798, "beta": 113.23}, "sites": [["Ce", "4g", 0, 0.1519, 0], ["Se", "4i", 0.1482, 0, 0.3474], ["Se", "4i", 0.3431, 0, 0.1369], ["Cl", "8j", 0.2795, 0.2918, 0.2497]], "relaxed_in": "r²SCAN+rVV10", "starting_structure": "a calculated one from the Alexandria database"}, "values": {"mean_charges_e": {"Ce": 1.99, "Se": -0.35, "Cl": -0.64}, "mean_basin_volumes_Å3": {"Ce": 18.1, "Se": 31.3, "Cl": 29.8}}, "ground_state": {"method": "r²SCAN+rVV10", "program": "our DFT code", "energy_above_hull_meV_per_atom": 97, "magnetic_order": "none"}, "notes_on_the_results": {"notes": ["The remaining notes are on the crystal's structure and ground state.", "In r²SCAN+rVV10, a gap as narrow as this crystal's is often half the real one, or less."]}, "run_times": {"this_property": ["Our DFT code, r²SCAN+rVV10 single point with Bader charges (10 atoms, 135 k-points): 2.0 min on 4 vCPUs (Intel Xeon)."]}}